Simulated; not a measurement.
{"material": "amorphous Al₇₅Ge₂₀Zr₅ oxide", "nominal_atomic_percent": {"Al": 28.57, "Ge": 7.62, "O": 61.9, "Zr": 1.9}, "how_its_cells_were_made": "The learned potential PET-MAD-S 1.6 cooled 6 melts of about 98 atoms (starting temperature 3100 to 3600 K) at 68 to 80 K/ps, with its pressure corrected to DFT's, to 45% of their starting temperature, and then to 300 K in a few ps. VASP, in r²SCAN+rVV10 without spin, then relaxed each glass's atoms and volume at 0 K. Springs kept the hot anions from pairing. So fast a quench leaves more disorder than a real glass has, and the composition may really crystallise or unmix.", "cell": "Number 5 of 6. One cell's values scatter about the glass's.", "atoms_in_the_cell": {"Al": 28, "Ge": 7, "O": 60, "Zr": 2}, "structure": {"method": "A learned potential's quench, last relaxed in r²SCAN+rVV10 by our DFT code.", "cubic_cell_side_angstrom": 10.23, "positions_angstrom": {"Al": [[0.25, 9.33, 7.32], [0.98, 4.76, 1.38], [9.33, 5.55, 3.58], [1.21, 6.65, 5.91], [8.78, 7.63, 5.43], [2.34, 9.34, 4.79], [8.23, 0.27, 5.7], [9.49, 7.43, 1.15], [5.65, 0.09, 3.73], [3.79, 4.01, 1.37], [2.97, 4.87, 8.76], [2.1, 9.93, 9.92], [3.74, 1.99, 4.92], [6.17, 7.18, 4.69], [0.42, 0.13, 2.19], [9.07, 2.76, 3.57], [8.08, 4.36, 6.15], [9.0, 6.59, 8.35], [7.59, 1.3, 1.58], [3.62, 7.78, 7.23], [8.17, 8.72, 2.98], [0.75, 1.23, 4.99], [7.66, 9.81, 8.94], [5.12, 0.26, 6.52], [4.13, 5.32, 5.54], [6.44, 7.11, 7.45], [2.02, 4.08, 4.1], [5.02, 9.51, 8.96]], "Ge": [[9.73, 1.99, 0.17], [0.16, 3.72, 8.08], [4.03, 8.25, 2.54], [6.51, 3.68, 0.15], [4.38, 1.12, 1.09], [5.39, 3.27, 7.35], [1.64, 7.28, 9.63]], "O": [[6.24, 9.27, 10.19], [5.4, 8.45, 3.76], [4.32, 4.66, 7.27], [7.15, 10.13, 2.68], [7.71, 5.79, 7.13], [8.91, 9.22, 4.67], [7.43, 2.46, 3.02], [8.09, 2.97, 0.64], [3.77, 0.32, 9.83], [2.3, 5.41, 5.32], [10.11, 6.53, 4.8], [7.79, 7.64, 1.45], [0.56, 3.3, 0.61], [9.26, 1.63, 4.98], [7.9, 7.05, 3.87], [9.73, 5.12, 8.86], [10.06, 7.45, 9.74], [2.4, 8.38, 0.55], [8.47, 0.52, 0.05], [5.1, 7.57, 8.62], [6.57, 3.45, 6.03], [1.34, 0.21, 3.65], [2.55, 6.63, 8.16], [3.3, 2.33, 1.57], [9.95, 5.94, 1.94], [1.87, 5.64, 0.05], [4.46, 1.94, 6.65], [3.85, 0.12, 5.03], [6.24, 0.13, 7.96], [7.1, 7.94, 6.04], [5.97, 1.71, 0.78], [1.13, 10.21, 6.1], [0.21, 3.99, 3.5], [9.89, 2.12, 8.63], [8.14, 4.42, 4.33], [1.98, 2.44, 4.86], [2.63, 8.13, 3.47], [8.82, 10.01, 7.38], [2.47, 4.64, 2.42], [5.57, 4.12, 1.79], [3.98, 3.77, 4.59], [9.7, 3.88, 6.47], [9.98, 7.54, 6.98], [4.0, 9.46, 7.47], [2.3, 8.0, 6.01], [6.86, 5.38, 9.97], [4.83, 6.93, 6.22], [1.87, 3.81, 7.96], [1.42, 9.06, 8.58], [4.38, 10.01, 2.24], [9.49, 1.49, 2.22], [7.69, 7.8, 8.69], [5.53, 5.6, 4.35], [4.66, 7.06, 1.48], [9.82, 8.82, 2.17], [5.08, 1.81, 3.72], [4.12, 4.29, 9.92], [6.34, 2.98, 8.74], [0.94, 0.61, 0.57], [6.49, 0.31, 5.36]], "Zr": [[6.24, 7.2, 0.27], [6.03, 3.65, 3.76]]}}, "density": {"method": "The volume that VASP's r²SCAN+rVV10 gave after the learned potential's quench.", "known_error": "It was 4% from the measured density (root mean square) in 45 oxide glasses and dense films.", "g_per_cm3": 3.73}, "thermal_conductivity": {"method": "Calculated by the harmonic theory of Allen and Feldman, in r²SCAN+rVV10 without spin, by our plane-wave PAW DFT code. That relaxed the cell's atoms again at its volume, to 0.003 eV/Å, and found its force constants by perturbation theory, at 500 eV and Γ. They were interpolated to 4×4×4 wavevectors, with the long-ranged forces of the Born charges. A mode's diffusivity sums its couplings to the others by the heat flux, and we gave that sum's delta function a Gaussian's standard deviation of 1.5 meV, which is four spacings of the lower half of the modes. The modes have Bose–Einstein statistics, and the structure is frozen at every temperature. Anharmonicity, the long free paths of sound waves, any electrons' heat and a film's interfaces are left out.", "known_error": "It usually reads low, and it failed its check on films. For about 55 bulk oxide glasses at room temperature, it gave a median 0.8 of the measured value, and 0.65 to 1.1 for eight in ten. About a quarter of those were measured as diffusivities, which we multiplied by our own heat capacities. For 19 oxide and nitride films the median was 0.8 too, but that range was 0.5 to 1.6, and it predicted the changes between one laboratory's films no better than assuming none. In–Zn and In–Ga–Zn oxides read 0.45 to 0.75, and no oxide of Hf or Zr could be checked. Other temperatures are nearly unchecked, and the cold values can be much lower still, as Si₃N₄'s was at 100 K.", "at_300_k_w_per_m_k": 1.16, "along_x_y_and_z_at_300_k_w_per_m_k": [1.25, 1.1, 1.13], "by_temperature_w_per_m_k": {"100 K": 0.456, "150 K": 0.708, "200 K": 0.905, "250 K": 1.05, "300 K": 1.16, "400 K": 1.3, "500 K": 1.38, "600 K": 1.43}}, "dielectric_response": {"method": "Perturbation theory in r²SCAN+rVV10 by our DFT code, on a shifted 2×2×2 mesh, with the ions' part from the harmonic modes at Γ. One soft mode can dominate that part in a cell.", "known_error": "These weren't themselves checked against measurements. In 356 oxide cells both constants were a median 2% above those of a method in VASP, whose static constant erred by about 25% against measured oxides. That one was 1.6 to 1.8 times too high for five of nine films with much La or Zr, and only 0.4 to 0.6 of the four highest measured constants, those of Nb₂O₅, SrTa₂O₆, LaLuO₃ and a bismuth borate.", "electronic_dielectric_constant": 3.06, "static_dielectric_constant": 9.44, "mean_born_charges_e": {"Al": 2.83, "Ge": 3.57, "O": -1.89, "Zr": 4.51}}, "run_times": ["r²SCAN+rVV10 relaxation, perturbation theory with a field and Allen–Feldman sums in our DFT code (97 atoms): 333 s on 16 vCPUs (AMD EPYC)."]}